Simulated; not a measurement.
{"formula": "Au2ZnSb", "space_group": "C2/m", "property": "Mössbauer parameters", "of": {"nucleus": "197Au"}, "method": {"name": "r²SCAN", "program": "dft", "known_error": "Those of linear gold(I) were 11 to 38% too small, and those of square-planar gold(III) up to 1.9 mm/s off, most of all where the measured one is near zero."}, "notes": ["Spin–orbit coupling is left out, which can move the gradients at and beside Au and Sb. In our tests it moved some heavy elements' by next to nothing, and Bi's in Bi₂Se₃ by over half.", "Where the asymmetry is near 1, the signs and Vzz's axis say little.", "The line was fitted to shifts from −1.47 to +2.45 mm/s, so one outside that range may be further off."], "structure": {"cell": {"a": 8.011, "b": 3.326, "c": 6.067, "beta": 102.37}, "sites": [["Au", "4i", 0.2611, 0, 0.7935], ["Zn", "2a", 0, 0, 0], ["Sb", "2d", 0, 0.5, 0.5]], "relaxed_in": "r²SCAN", "starting_structure": "a calculated one from the Alexandria database"}, "values": {"sites": {"Au": {"isomer_shift_mm_per_s": null, "quadrupole_splitting_mm_per_s": 0.78, "Vzz_1e21_V_per_m2": 6.54, "asymmetry": 0.9, "Vzz_axis": "along b"}}}, "ground_state": {"method": "r²SCAN", "program": "dft", "energy_above_hull_meV_per_atom": 109, "magnetic_order": "none"}, "notes_on_the_results": {"notes": ["The parameters are for atoms at rest. Velocities are for the γ ray of 77.3 keV. The splitting has the sign of eQVzz, for the ground level's tabulated quadrupole moment Q of +547 mb (Stone, IAEA, INDC(NDS)-0833, 2021).", "At Au the isomer shift comes out as +2.79 mm/s.", "By Löwdin's projections in the DFT code, Au's d orbitals hold 9.73 electrons, and dxy + dx²−y² − (dxz + dyz)/2 − dz² is −0.02, with z along the axis of Vzz. These counts move charge from anions to cations, so they compare only between sites with like neighbours, and to about 0.03 electron. A positive imbalance makes Vzz more positive, but uneven p orbitals, which aren't counted, often outweigh it.", "The isomer shift is against a source in Pt, from the density at the nucleus by a straight line that is fitted to the measured shifts of 12 sites. It misses those by nearly a fifth of their range, so the shift isn't given as a value."]}, "run_times": {"this_property": ["r²SCAN single point with electric field gradients (4 atoms, 13,824 k-points): 73 s on 16 vCPUs (Intel Xeon).", "r²SCAN single point with electric field gradients on a coarser k-mesh as a check (4 atoms, 5,408 k-points): 4.8 min on 4 vCPUs (Intel Xeon).", "r²SCAN single point (4 atoms, 2,904 k-points): 17 s on 16 vCPUs (AMD EPYC).", "Together these used 43 vCPU-minutes."]}}